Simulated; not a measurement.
{"formula": "SrGa2Se2S2", "space_group": "Cccm", "property": "Seebeck coefficient against doping and temperature", "of": {"carriers": "electrons"}, "method": {"name": "Boltzmann equation at a constant relaxation time, on HSE06's bands with spin–orbit coupling, as our own script fitted them to its levels and r²SCAN's", "program": "The DFT code and BoltzTraP2 26.3.1", "known_error": "In our only tests with gaps over 1 eV in r²SCAN, on three oxides and TiCoSb, whose gaps reach 2.2 eV, it fell short of all 14 measured coefficients, typically by a third. Our checks add no k-points between the lines that a note describes, so a value can occasionally be off by several times what they show, above all where many bands cross near an edge, as in a supercell."}, "notes": ["Each mass is that of one parabolic band with as many electrons and the same conductivity or Seebeck coefficient.", "The values without an axis are for grains of all orientations side by side.", "While one sign of carrier conducts, the coefficient depends on how the relaxation time changes with energy, and not on its length. The second set of values has scattering in proportion to the density of states, which in doped crystals missed measurements by more, nearly always falling short, and sometimes had the wrong sign.", "Doping only moves the Fermi level in the static crystal's bands, which is crude at 10²¹ per cm³. Phonon drag and polarons are left out, and whether the crystal can be so doped or so heated isn't calculated.", "The remaining notes are on the crystal's structure and ground state.", "The gap in r²SCAN+rVV10 is typically 20 to 30% too narrow, by our tests."], "values": {"net_doping_per_cm3": [1e+18, 1e+19, 1e+20, 1e+21], "seebeck_coefficient_microvolt_per_K": {"300 K": [-388, -199, -84, -35], "600 K": [-505, -313, -160, -61], "900 K": [-590, -394, -219, -89]}, "seebeck_coefficient_with_scattering_by_density_of_states_microvolt_per_K": {"300 K": [-338, -153, -18, 22], "600 K": [-423, -229, -64, 18], "900 K": [-484, -288, -110, 3]}, "seebeck_coefficient_by_axis_microvolt_per_K": {"a": {"300 K": [-389, -201, -98, -32], "600 K": [-518, -326, -175, -53], "900 K": [-603, -408, -229, -84]}, "b": {"300 K": [-385, -197, -73, -11], "600 K": [-490, -296, -137, -35], "900 K": [-562, -366, -188, -64]}, "c": {"300 K": [-388, -199, -76, -48], "600 K": [-500, -307, -153, -80], "900 K": [-588, -393, -220, -102]}}, "conductivity_over_relaxation_time_1e18_per_ohm_m_s": {"300 K": [0.066, 0.65, 6.1, 44], "600 K": [0.063, 0.62, 5.9, 40], "900 K": [0.056, 0.56, 5.2, 35]}, "conductivity_over_relaxation_time_by_axis_1e18_per_ohm_m_s": {"a": {"300 K": [0.075, 0.74, 7.4, 66], "600 K": [0.075, 0.75, 7.7, 57], "900 K": [0.072, 0.71, 7.0, 50]}, "b": {"300 K": [0.043, 0.42, 3.7, 16], "600 K": [0.039, 0.38, 3.3, 14], "900 K": [0.031, 0.31, 2.7, 13]}, "c": {"300 K": [0.08, 0.79, 7.3, 50], "600 K": [0.074, 0.74, 6.7, 47], "900 K": [0.065, 0.65, 6.0, 43]}}, "fermi_level_above_the_conduction_band_bottom_eV": {"300 K": [-0.05, 0.02, 0.16, 0.41], "600 K": [-0.16, -0.04, 0.13, 0.39], "900 K": [-0.31, -0.13, 0.08, 0.36]}, "conductivity_mass_in_electron_masses": {"300 K": [0.43, 0.43, 0.46, 0.64], "600 K": [0.45, 0.45, 0.48, 0.71], "900 K": [0.5, 0.51, 0.54, 0.8]}, "seebeck_mass_in_electron_masses": {"300 K": [0.44, 0.44, 0.63, 1.2], "600 K": [0.55, 0.56, 0.72, 1.0], "900 K": [0.7, 0.71, 0.81, 1.1]}, "highest_power_factor_over_relaxation_time_1e10_W_per_m_K2_s": {"300 K": 6.2, "600 K": 20, "900 K": 33}, "doping_at_that_power_factor_per_cm3": {"300 K": 3e+20, "600 K": 4e+20, "900 K": 4e+20}, "seebeck_coefficient_at_that_power_factor_microvolt_per_K": {"300 K": -63, "600 K": -103, "900 K": -134}, "with_a_coefficient_of_at_least_100_microvolt_per_K": {"highest_power_factor_over_relaxation_time_1e10_W_per_m_K2_s": {"300 K": 3.2}, "doping_at_that_power_factor_per_cm3": {"300 K": 5e+19}, "seebeck_coefficient_at_that_power_factor_microvolt_per_K": {"300 K": -101}}, "gap_of_these_bands_eV": 3.21}, "structure": {"cell": {"a": 6.145, "b": 10.638, "c": 10.711}, "sites": [["Sr", "4a", 0, 0, 0.25], ["Ga", "8l", 0.0061, 0.2637, 0], ["Se", "8k", 0.25, 0.25, 0.3296], ["S", "8l", 0.2292, 0.0873, 0]], "relaxed_in": "r²SCAN+rVV10", "starting_structure": "a calculated one, made by putting other elements into a structure from the Materials Project or the Crystallography Open Database and relaxing it with the learned potential PET-OMat"}, "ground_state": {"method": "r²SCAN+rVV10", "program": "dft", "energy_above_hull_meV_per_atom": 15, "magnetic_order": "none"}, "notes_on_the_results": {"notes": ["The bands are r²SCAN's, corrected by a fit to HSE06's own levels at 37 k-points. Near the edges the fit misses a point that is left out of it by about 6 meV, on average.", "The bands have a gap of 3.21 eV, against a gap of 2.58 eV in r²SCAN with spin–orbit coupling.", "Within 0.3 eV of their bottom, the conduction bands have minima at the zone-boundary point k = (0, 1, 0) (one valley) and at a point near k = (0.54, 0.01, 0) (2 valleys, 0.17 eV higher). Here k is in the reciprocal axes of the conventional cell. Valleys with a barrier of under 15 meV between them count as one. Where two bands cross, the interpolation can make the crossing look like a valley.", "The sums count the calculated bands' states within 1.2 eV of the band edges, with BoltzTraP2's limit on the Fermi function's argument (fd._FD_XMAX) set to 60. For the second set, our script finds the mean squared velocity at each energy in bins of 0.005 meV, on up to eight randomly shifted k-meshes.", "BoltzTraP2 interpolated the bands from 482 k-points that symmetry leaves distinct, and misses further points near the edges by about 1 meV. The crystal's lattice planes lie up to 10.7 Å apart, so each k-point near a band edge was put on a line of 12 across the zone, at right angles to those planes. As a check, the sums were repeated with lines of half as many, and with a Fourier series that is smoother from one line to the next, each time with other random shifts. That changes the given tables of Seebeck coefficients and conductivities by 5% or less, with a coefficient's size taken as at least 86 μV/K and at most 500.", "The highest power factor is sought among the dopings of 10¹⁷ to 10²¹ per cm³ that give the coefficient the carriers' own sign, and leave the Fermi level within 0.5 eV of the gap. At 300 K its coefficient is under 100 μV/K in size, so the carriers' own conduction of heat would leave a poor thermoelectric."]}, "run_times": {"this_property": ["r²SCAN single point, 2 runs (14 atoms): 15 s (32 k-points) and 18 s (108 k-points) on 4 vCPUs (AMD EPYC).", "r²SCAN single point with band energies (14 atoms, 32 k-points, bands at 55 k-points): 15 s on 16 vCPUs (AMD EPYC).", "r²SCAN single point with band energies (14 atoms, 32 k-points, bands at 11 k-points): 13 s on 4 vCPUs (AMD EPYC).", "r²SCAN+SOC single point with band energies, 5 runs (14 atoms, 32 k-points): from 17 s (bands at 7 k-points) to 97 s (bands at 93 k-points) on 16 vCPUs, summing to 3.5 min.", "Gaussian-process model of a hybrid's correction to the bands, 3 runs: 2 s each on 4 vCPUs (AMD EPYC), summing to 6 s.", "HSE06+SOC single point with band energies, 3 runs (14 atoms, 16 k-points, light settings): from 52 s (bands at 12 k-points) to 1.9 min (bands at 9 k-points) on 32 vCPUs, summing to 4.4 min.", "r²SCAN+SOC single point with band energies, 3 runs (14 atoms, 32 k-points, bands at 97 k-points): 1.8 to 3.6 min each on 16 vCPUs (Intel Xeon), summing to 7.5 min.", "BoltzTraP2, band interpolation and Boltzmann transport, 3 runs (14 atoms, 12 bands): from 23 s (482 irreducible k-points) to 25 s (393 irreducible k-points) on 4 vCPUs (Intel Xeon), summing to 71 s.", "BoltzTraP2, band interpolation and search for valleys (14 atoms, 12 bands, 197 irreducible k-points): 4 s on 4 vCPUs (Intel Xeon).", "Together these used 5.5 vCPU-hours."]}}